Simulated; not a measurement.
{"formula": "La2ZnAl2", "space_group": "C2/m", "property": "plasma frequency and Fermi velocity", "method": {"name": "r²SCAN", "program": "The DFT code and BoltzTraP2 26.3.1", "known_error": "In our tests on 28 metals, its plasma frequencies missed the measured ones by 13% in the median and were mostly too high, most of all in the magnets Fe and FeSn, at 1.7 and 2.6 times the measured."}, "notes": ["BoltzTraP2 interpolated the bands from 2328 irreducible k-points. The sums over the Fermi surface are at 300 K, without spin–orbit coupling. The plasma frequency is Drude's, unscreened. All electrons are taken to have one mean free path λ, which isn't calculated. Correlations that make electrons heavier are left out.", "These are the figures of the magnetic order that is given, and can change much with that order."], "values": {"plasma_frequency_eV": 2.14, "rms_fermi_velocity_1e5_m_per_s": 2.97, "resistivity_times_mean_free_path_1e-16_ohm_m2": 34.6, "lowest_plasma_frequency_eV": 1.86, "highest_plasma_frequency_eV": 2.36, "resistivity_times_mean_free_path_along_best_axis_1e-16_ohm_m2": 28.0, "resistivity_times_mean_free_path_along_worst_axis_1e-16_ohm_m2": 42.5}, "structure": {"cell": {"a": 11.018, "b": 4.722, "c": 11.238, "beta": 118.91}, "sites": [["La", "4i", 0.0175, 0, 0.3331], ["La", "4i", 0.1831, 0, 0.093], ["Zn", "4i", 0.2713, 0, 0.6467], ["Al", "4i", 0.3587, 0, 0.4418], ["Al", "4i", 0.4971, 0, 0.121]], "relaxed_in": "r²SCAN", "starting_structure": "a calculated one from the Alexandria database"}, "ground_state": {"method": "r²SCAN", "program": "dft", "energy_above_hull_meV_per_atom": 26, "magnetic_order": "antiferromagnetic"}, "notes_on_the_results": {"notes": ["The plasma frequency is 2.36 eV along b, 2.16 at 3° from c and 1.86 at 3° from the normal to the bc plane, with a root mean square of 2.14. On their own k-mesh, these sums have 0.51 states per eV and atom at the Fermi level.", "The resistivity times λ is 28.0 × 10⁻¹⁶ Ω m² along b, 36.3 at 12° from c and 42.5 at 12° from the normal to the bc plane, with a harmonic mean of 34.6.", "The remaining notes are on the crystal's structure and ground state.", "Each spin is spread over several atoms or lies between them. The spin density's absolute value adds up to 0.48 μB per formula unit, and the moments within atomic spheres, without their signs, to 0.12. The state that counts as parallel spins has a net moment of 0.27 μB per formula unit, though part of that state's own spin density is opposed, so that its absolute value adds up to 0.40. DFT often gives a metal weak moments that the real one lacks, so this one's may not be real."]}, "run_times": {"this_property": ["r²SCAN single point with band energies, 13 runs (20 atoms, 240 k-points, spin-polarised): from 2.9 min (bands at 320 k-points) to 19 min (bands at 582 k-points) on 16 vCPUs (Intel Xeon), summing to 91 min.", "BoltzTraP2, band interpolation and Boltzmann transport, 5 runs (20 atoms, 20 bands): from 5 s (48 irreducible k-points) to 39 s (2,328 irreducible k-points) on 4 vCPUs (AMD EPYC), summing to 65 s.", "Together these used 24 vCPU-hours."]}}